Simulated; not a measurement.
{"material": "Sn(100) on B-ended ScB₂(11−21) (aluminium diboride structure)", "family": "metal films on borides", "design": {"metal": "Sn(100)", "substrate": "ScB2(11-21):B"}, "interface": "Sn(100) on B-ended ScB₂(11−21) (aluminium diboride structure)", "metal_structure": "β-tin", "model": "A clean film on a clean face, at 0 K. It is strained to a common cell with at least six of its atoms to a layer, and never to a smaller one or a multiple of that, even where the two lattices match, so it usually meets the face at many different sites. The work of adhesion is the work to part them, or twice the metal's surface energy if that is less. The contact angle follows from it by the Young–Dupré equation.", "method": "r²SCAN+rVV10 with PAW at 450 eV, in the DFT code. The learned potential PET-MAD searched for the face's reconstruction and the film's placing, and DFT relaxed the lowest that it found, with the ceramic's lower half held and the film's outer layers rigid. There is no dipole correction. Each material's crystal and surface energy, and an insulator's band edges, were calculated once beforehand, and aren't among this design's timed runs.", "check_against_measurements": {"summary": "The work of adhesion was compared with published wetting, mostly read at second hand (Samsonov 1973, Passerone 2006 and 2007, and others). Nearly all is of liquid drops, whose works were divided by 0.78, the median ratio of the liquids' measured tensions to the calculated surface energies. On 18 pairs, changes were 1.21 J/m² off, against 1.36 for predicting none. All 18 were calculated to wet fully, though 13 were measured at over 90°, perhaps on oxidised faces. Each value is then twice the metal's surface energy, whatever the substrate. With one disputed pair, Cu on TiB₂, the method is no better than predicting no change. The height is unchecked. Those pairs are all on TiB₂, ZrB₂ and HfB₂, so the other borides are unchecked, as are films of Sb, Bi and compounds.", "properties": {"work of adhesion": {"bar": "missed, with an error in a change of 1.21 J/m² where at most 0.45 was allowed, and 55% of signs right where 80% were needed", "least_change_taken_as_resolved": "1.3 J/m²"}}}, "known_limit": "The work to part is the strained film's, while the metal's surface energy is the unstrained one. The contact angle, the cap on the work of adhesion and any interface energy therefore mix the two, and may be biased where the strain changes the film's area by over 5%, as it does in this cell. The size of that bias wasn't calculated.", "warnings": ["This face's ending names its highest atoms, or an ionic crystal's highest cation, which needn't make up its whole outer plane."], "work_of_adhesion_J_per_m2": 1.19, "work_to_part_J_per_m2": 1.91, "work_to_part_before_sides_relax_J_per_m2": 2.31, "work_to_part_by_PET_MAD_J_per_m2": 1.79, "given_back_as_sides_relax_J_per_m2": {"film": 0.13, "ceramic": 0.26}, "contact_angle_degrees": 0, "metal_surface_energy_J_per_m2": 0.59, "ceramic_surface_energy_mean_of_both_faces_J_per_m2": 3.21, "first_layer_above_highest_ceramic_atom_angstrom": 2.1, "first_layer_to_nearest_ceramic_atom": {"Sn–B": {"least_angstrom": 2.29, "mean_angstrom": 2.45, "film_atoms": 12, "film_atoms_near_the_least": 12, "near_means_within_angstrom": 0.35}, "Sn–Sc": {"least_angstrom": 2.98, "mean_angstrom": 3.14, "film_atoms": 12, "film_atoms_near_the_least": 11, "near_means_within_angstrom": 0.35}}, "in_the_top_angstrom_of_a_cell_of_the_bare_face": "2 B and 1 Sc", "area_angstrom2": 104.7, "film_principal_strains": [0.0005, -0.0575], "angle_as_laid_between_film_shortest_in_plane_bond_and_face_shortest_repeat_degrees": 7.0, "k_mesh": [3, 2, 1], "crystals": ["ScB₂ is indexed in P6/mmm, with a = 3.139 Å, c = 3.518 Å, as DFT relaxed it. It started from the Crystallography Open Database's entry 1510831, which PET-MAD relaxed first."], "structure_relaxed_by_PET_MAD": {"cell_angstrom": [[1.556, 8.885, 0.0], [-11.009, 4.443, 0.0], [0.0, 0.0, 29.851]], "elements": ["B", "B", "B", "B", "B", "B", "B", "B", "B", "B", "Sc", "Sc", "Sc", "Sc", "Sc", "B", "B", "B", "B", "B", "B", "B", "B", "B", "B", "Sc", "Sc", "Sc", "Sc", "Sc", "B", "B", "B", "B", "B", "B", "B", "B", "B", "B", "Sc", "Sc", "Sc", "Sc", "Sc", "B", "B", "B", "B", "B", "B", "B", "B", "B", "B", "Sc", "Sc", "Sc", "Sc", "Sc", "B", "B", "B", "B", "B", "B", "B", "B", "B", "B", "Sc", "Sc", "Sc", "Sc", "Sc", "B", "B", "B", "B", "B", "B", "B", "B", "B", "B", "Sc", "Sc", "Sc", "Sc", "Sc", "Sn", "Sn", "Sn", "Sn", "Sn", "Sn", "Sn", "Sn", "Sn", "Sn", "Sn", "Sn", "Sn", "Sn", "Sn", "Sn", "Sn", "Sn", "Sn", "Sn", "Sn", "Sn", "Sn", "Sn", "Sn", "Sn", "Sn", "Sn", "Sn", "Sn", "Sn", "Sn", "Sn", "Sn", "Sn", "Sn", "Sn", "Sn", "Sn", "Sn", "Sn", "Sn", "Sn", "Sn", "Sn", "Sn", "Sn", "Sn"], "positions_angstrom": [[-2.781, 4.279, 13.203], [-4.33, 8.702, 13.269], [-7.444, 4.247, 13.196], [-9.045, 8.685, 13.159], [0.357, 8.682, 13.194], [-3.352, 10.07, 13.184], [-6.519, 5.632, 13.174], [-8.101, 10.058, 13.226], [-0.214, 1.164, 13.268], [-1.762, 5.592, 13.178], [-5.176, 3.641, 12.766], [-6.784, 8.07, 12.708], [-8.343, 12.536, 12.725], [-0.444, 3.672, 12.736], [-2.031, 8.11, 12.735], [-3.912, 1.665, 11.912], [-5.492, 6.109, 11.919], [-7.079, 10.556, 11.929], [-10.225, 6.118, 11.932], [-0.78, 6.124, 11.908], [-2.889, 3.138, 11.932], [-4.48, 7.586, 11.936], [-7.606, 3.125, 11.916], [-9.174, 7.566, 11.905], [0.262, 7.577, 11.919], [-1.581, 1.129, 11.218], [-3.161, 5.576, 11.214], [-4.744, 10.002, 11.229], [-7.884, 5.549, 11.21], [-9.459, 10.004, 11.203], [-1.835, 3.524, 10.51], [-3.415, 7.969, 10.515], [-6.548, 3.518, 10.502], [-8.131, 7.956, 10.488], [1.298, 7.964, 10.497], [-2.374, 9.438, 10.495], [-5.507, 4.989, 10.503], [-7.09, 9.432, 10.508], [-10.232, 4.992, 10.514], [-0.798, 4.994, 10.496], [-4.197, 2.967, 9.776], [-5.776, 7.407, 9.773], [-7.357, 11.848, 9.775], [0.514, 2.963, 9.775], [-1.062, 7.41, 9.772], [-1.336, 9.817, 9.064], [-4.471, 5.374, 9.064], [-6.051, 9.817, 9.064], [-9.186, 5.374, 9.064], [0.244, 5.374, 9.064], [-1.847, 2.413, 9.064], [-3.426, 6.855, 9.064], [-5.005, 11.298, 9.064], [-8.141, 6.855, 9.064], [-9.72, 11.298, 9.064], [-0.516, 0.364, 8.363], [-2.096, 4.807, 8.363], [-3.675, 9.25, 8.363], [-6.81, 4.807, 8.363], [-8.39, 9.25, 8.363], [-5.509, 2.782, 7.606], [-7.089, 7.225, 7.606], [-8.668, 11.668, 7.606], [-0.794, 2.782, 7.606], [-2.374, 7.225, 7.606], [-4.467, 4.26, 7.607], [-6.047, 8.702, 7.607], [-9.182, 4.26, 7.607], [0.248, 4.26, 7.607], [-1.332, 8.702, 7.607], [-3.152, 2.225, 6.86], [-4.732, 6.668, 6.86], [-6.311, 11.11, 6.86], [-9.447, 6.668, 6.86], [-0.017, 6.668, 6.86], [-0.212, 9.096, 6.289], [-3.348, 4.654, 6.289], [-4.927, 9.096, 6.289], [-8.063, 4.654, 6.289], [-9.642, 9.096, 6.289], [-0.79, 1.596, 6.289], [-2.37, 6.038, 6.289], [-3.949, 10.481, 6.289], [-7.085, 6.038, 6.289], [-8.664, 10.481, 6.289], [-5.724, 4.04, 5.5], [-7.304, 8.483, 5.5], [-8.883, 12.925, 5.5], [-1.009, 4.04, 5.5], [-2.589, 8.483, 5.5], [-11.388, 12.755, 15.374], [-10.791, 15.686, 15.277], [-16.579, 16.676, 15.347], [-10.336, 18.738, 15.358], [-16.101, 19.739, 15.367], [-15.382, 22.678, 15.216], [-8.12, 14.056, 15.316], [-7.761, 16.993, 15.347], [-13.379, 18.02, 15.328], [-7.171, 19.952, 15.367], [-12.924, 20.909, 15.362], [-13.79, 15.068, 15.343], [-8.565, 11.257, 18.374], [-8.104, 14.227, 18.389], [-13.851, 15.06, 18.381], [-7.592, 17.193, 18.384], [-13.33, 18.017, 18.384], [-12.795, 20.988, 18.405], [-11.311, 12.709, 18.39], [-10.807, 15.682, 18.366], [-16.557, 16.534, 18.391], [-10.316, 18.642, 18.417], [-16.05, 19.49, 18.387], [-15.513, 22.44, 18.337], [-11.211, 13.344, 21.417], [-10.692, 16.306, 21.417], [-16.456, 17.046, 21.417], [-10.173, 19.267, 21.417], [-15.937, 20.008, 21.417], [-15.419, 22.97, 21.417], [-8.199, 13.714, 21.417], [-7.68, 16.676, 21.417], [-13.444, 17.416, 21.417], [-7.162, 19.638, 21.417], [-12.926, 20.378, 21.417], [-13.963, 14.455, 21.417], [-8.588, 11.493, 24.351], [-8.069, 14.455, 24.351], [-13.833, 15.195, 24.351], [-7.551, 17.416, 24.351], [-13.315, 18.157, 24.351], [-12.796, 21.118, 24.351], [-11.34, 12.604, 24.351], [-10.822, 15.565, 24.351], [-16.586, 16.306, 24.351], [-10.303, 18.527, 24.351], [-16.067, 19.267, 24.351], [-15.548, 22.229, 24.351]]}, "structure_relaxed_by_DFT": {"cell_angstrom": [[1.556, 8.885, 0.0], [-11.009, 4.443, 0.0], [0.0, 0.0, 29.851]], "elements": ["B", "B", "B", "B", "B", "B", "B", "B", "B", "B", "Sc", "Sc", "Sc", "Sc", "Sc", "B", "B", "B", "B", "B", "B", "B", "B", "B", "B", "Sc", "Sc", "Sc", "Sc", "Sc", "B", "B", "B", "B", "B", "B", "B", "B", "B", "B", "Sc", "Sc", "Sc", "Sc", "Sc", "B", "B", "B", "B", "B", "B", "B", "B", "B", "B", "Sc", "Sc", "Sc", "Sc", "Sc", "B", "B", "B", "B", "B", "B", "B", "B", "B", "B", "Sc", "Sc", "Sc", "Sc", "Sc", "B", "B", "B", "B", "B", "B", "B", "B", "B", "B", "Sc", "Sc", "Sc", "Sc", "Sc", "Sn", "Sn", "Sn", "Sn", "Sn", "Sn", "Sn", "Sn", "Sn", "Sn", "Sn", "Sn", "Sn", "Sn", "Sn", "Sn", "Sn", "Sn", "Sn", "Sn", "Sn", "Sn", "Sn", "Sn", "Sn", "Sn", "Sn", "Sn", "Sn", "Sn", "Sn", "Sn", "Sn", "Sn", "Sn", "Sn", "Sn", "Sn", "Sn", "Sn", "Sn", "Sn", "Sn", "Sn", "Sn", "Sn", "Sn", "Sn"], "positions_angstrom": [[-2.806, 4.304, 13.192], [-4.334, 8.708, 13.257], [-7.445, 4.245, 13.182], [-9.056, 8.698, 13.147], [0.346, 8.683, 13.188], [-3.356, 10.075, 13.173], [-6.538, 5.639, 13.172], [-8.134, 10.082, 13.204], [-0.229, 1.165, 13.261], [-1.768, 5.591, 13.17], [-5.18, 3.642, 12.762], [-6.789, 8.073, 12.732], [-8.345, 12.539, 12.727], [-0.45, 3.667, 12.746], [-2.039, 8.113, 12.73], [-3.933, 1.676, 11.885], [-5.519, 6.121, 11.898], [-7.105, 10.568, 11.907], [-10.246, 6.13, 11.912], [-0.796, 6.131, 11.886], [-2.912, 3.16, 11.914], [-4.502, 7.601, 11.914], [-7.621, 3.139, 11.89], [-9.193, 7.585, 11.878], [0.243, 7.594, 11.892], [-1.589, 1.137, 11.214], [-3.17, 5.587, 11.205], [-4.754, 10.002, 11.224], [-7.894, 5.55, 11.201], [-9.469, 10.008, 11.186], [-1.834, 3.529, 10.508], [-3.422, 7.975, 10.504], [-6.554, 3.522, 10.489], [-8.136, 7.959, 10.483], [1.299, 7.967, 10.493], [-2.375, 9.44, 10.488], [-5.51, 4.991, 10.497], [-7.094, 9.43, 10.504], [-10.237, 4.995, 10.506], [-0.804, 4.996, 10.489], [-4.198, 2.968, 9.779], [-5.779, 7.408, 9.778], [-7.361, 11.85, 9.778], [0.513, 2.964, 9.778], [-1.064, 7.41, 9.777], [-1.336, 9.817, 9.064], [-4.471, 5.374, 9.064], [-6.051, 9.817, 9.064], [-9.186, 5.374, 9.064], [0.244, 5.374, 9.064], [-1.847, 2.413, 9.064], [-3.426, 6.855, 9.064], [-5.005, 11.298, 9.064], [-8.141, 6.855, 9.064], [-9.72, 11.298, 9.064], [-0.516, 0.364, 8.363], [-2.096, 4.807, 8.363], [-3.675, 9.25, 8.363], [-6.81, 4.807, 8.363], [-8.39, 9.25, 8.363], [-5.509, 2.782, 7.606], [-7.089, 7.225, 7.606], [-8.668, 11.668, 7.606], [-0.794, 2.782, 7.606], [-2.374, 7.225, 7.606], [-4.467, 4.26, 7.607], [-6.047, 8.702, 7.607], [-9.182, 4.26, 7.607], [0.248, 4.26, 7.607], [-1.332, 8.702, 7.607], [-3.152, 2.225, 6.86], [-4.732, 6.668, 6.86], [-6.311, 11.11, 6.86], [-9.447, 6.668, 6.86], [-0.017, 6.668, 6.86], [-0.212, 9.096, 6.289], [-3.348, 4.654, 6.289], [-4.927, 9.096, 6.289], [-8.063, 4.654, 6.289], [-9.642, 9.096, 6.289], [-0.79, 1.596, 6.289], [-2.37, 6.038, 6.289], [-3.949, 10.481, 6.289], [-7.085, 6.038, 6.289], [-8.664, 10.481, 6.289], [-5.724, 4.04, 5.5], [-7.304, 8.483, 5.5], [-8.883, 12.925, 5.5], [-1.009, 4.04, 5.5], [-2.589, 8.483, 5.5], [-11.386, 12.737, 15.387], [-10.811, 15.662, 15.31], [-16.589, 16.712, 15.371], [-10.326, 18.692, 15.381], [-16.045, 19.73, 15.403], [-15.338, 22.675, 15.272], [-8.15, 14.087, 15.343], [-7.707, 17.019, 15.362], [-13.372, 17.999, 15.36], [-7.163, 19.966, 15.38], [-12.9, 20.898, 15.383], [-13.859, 15.051, 15.37], [-8.59, 11.374, 18.394], [-8.072, 14.323, 18.396], [-13.807, 15.165, 18.416], [-7.565, 17.291, 18.411], [-13.346, 18.121, 18.407], [-12.814, 21.084, 18.419], [-11.389, 12.586, 18.424], [-10.817, 15.556, 18.379], [-16.572, 16.447, 18.422], [-10.334, 18.504, 18.427], [-16.076, 19.42, 18.42], [-15.554, 22.377, 18.338], [-11.209, 13.343, 21.42], [-10.69, 16.305, 21.42], [-16.454, 17.045, 21.42], [-10.172, 19.266, 21.42], [-15.936, 20.007, 21.42], [-15.417, 22.969, 21.42], [-8.198, 13.713, 21.42], [-7.679, 16.675, 21.42], [-13.443, 17.416, 21.42], [-7.16, 19.637, 21.42], [-12.924, 20.377, 21.42], [-13.962, 14.454, 21.42], [-8.586, 11.492, 24.353], [-8.068, 14.454, 24.353], [-13.832, 15.194, 24.353], [-7.549, 17.416, 24.353], [-13.313, 18.156, 24.353], [-12.794, 21.118, 24.353], [-11.339, 12.603, 24.353], [-10.82, 15.564, 24.353], [-16.584, 16.305, 24.353], [-10.301, 18.526, 24.353], [-16.065, 19.267, 24.353], [-15.547, 22.228, 24.353]]}, "work_of_adhesion_is_capped": "The calculated work to part is larger than the metal's own work of cohesion, so the work of adhesion is the latter. The work to part is the interface's, and a margin of under about 0.1 J/m² doesn't settle which would break first.", "run_times": ["search of a film's placings with PET-MAD (138 atoms): 102 s on 16 vCPUs (AMD EPYC).", "r²SCAN+rVV10 relaxation of a slab, 5 runs (48 to 138 atoms): 48 to 318 s each on 16 vCPUs (AMD EPYC, Intel Xeon)."]}